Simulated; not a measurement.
{"formula": "K2TeI6", "space_group": "P2_1/c", "property": "point defect", "of": {"defect": "Ba on K's site"}, "method": {"name": "r²SCAN+rVV10 supercell at one k-point, searched from several starting structures in PBEsol, corrected for its size, and set against HSE06's band edges", "program": "VASP 6.6.1, with our DFT code for the band edges and the permittivity, and pydefect 0.10.1 for the correction"}, "notes": ["Charges from +1 to −1 were calculated, in a supercell of 54 atoms whose images lie 11.4 Å apart. There, at one mean-value k-point, away from Γ, VASP relaxed eleven defect structures with PBEsol, and then, with r²SCAN+rVV10, the best at each charge that the defect held. A relaxation stops, often at its first step in the second functional, once it is predicted to gain under 4 meV more in the first or 8 meV in the second, and that gain is counted. One that runs out of steps may have up to 50 meV left. The size correction (after Kumagai and Oba) uses a static permittivity of 8.2 to 8.8 by axis.", "Only the nearest neighbours are listed, so longer bonds may be left out.", "The remaining notes are on the crystal's structure and ground state.", "The gap of a halide in r²SCAN+rVV10 is typically 25 to 35% too narrow, by our tests.", "With spin–orbit coupling a gap in r²SCAN+rVV10 is usually too narrow, so it needn't be nearer the real one than the gap without."], "caution": "Some of these results are doubtful; see the notes after them.", "values": {"host_band_gap_eV": 2.17, "stable_charges": [1, 0], "further_charges_may_be_stable": true, "transition_levels": [{"charges": "+1/0", "above_valence_band_eV": 1.4, "below_conduction_band_eV": 0.77, "kind": "electron localised at the defect"}], "formation_energy_with_fermi_level_at_valence_band_top_eV": {"+1": -0.77, "0": 0.63, "-1": 3.02}, "formation_energy_with_fermi_level_in_mid_gap_eV": 0.31, "growth_for_these_energies": {"chemical_potentials_from_elements_at_0_K_eV": {"Ba": -5.81, "K": -3.15}, "in_equilibrium_with": ["elemental Te", "solid KI from the Materials Project", "solid BaI₂ from the Materials Project"]}, "unpaired_electrons": {"+1": 0, "0": 1}, "capture_of_a_carrier": {"charge_before": 0, "captures": "hole", "zero_phonon_line_eV": 1.4, "relaxation_energy_eV": 0.67, "mean_phonon_energy_meV": 9, "huang_rhys_factor": 71.9, "classical_barrier_to_nonradiative_capture_eV": 0.2, "emission_peak_if_radiative_eV": 0.73, "emission_width_at_300_K_eV": 0.44}}, "structure": {"cell": {"a": 7.889, "b": 8.269, "c": 13.759, "beta": 124.45}, "sites": [["K", "4e", 0.2818, 0.0854, 0.7532], ["Te", "2a", 0, 0, 0], ["I", "4e", 0.1636, 0.0047, 0.2533], ["I", "4e", 0.2307, 0.6976, 0.0382], ["I", "4e", 0.3529, 0.1968, 0.0466]], "relaxed_in": "r²SCAN+rVV10", "starting_structure": "a calculated one from the Materials Project"}, "ground_state": {"method": "r²SCAN+rVV10", "program": "our DFT code", "energy_above_hull_meV_per_atom": 0, "magnetic_order": "none"}, "notes_on_the_results": {"notes": ["Aligned by the mean electrostatic potential, HSE06's valence-band top lies 0.21 eV below r²SCAN+rVV10's, and its conduction-band bottom 0.15 eV above r²SCAN+rVV10's, whose gap is 1.81 eV with the supercell's settings. These values leave out spin–orbit coupling, which narrows the ground state's gap by 0.24 eV. Unless it is said below, a deep level stays put while those edges move, so its depth changes by that edge's shift.", "At the level (+1/0) the electron is localised in an antibonding orbital around one Te (one with 6 I neighbours). Its energy is taken from the orbital that it fills, in the distorted cell with that orbital empty, since r²SCAN would spread it out, and moves with the conduction-band bottom from r²SCAN to HSE06. It isn't known whether the defect can turn negative, since no starting structure put a second electron into the first one's distortion.", "At a charge of +1, it has 8 I at 3.55 to 3.80 Å, where K had 8 I at 3.52 to 3.86 Å. At a charge of 0 the defect has the localised electron. 40% of its orbital is on one Te, with 45% in all on two I nearby. The Te's 6 bonds to I, of 2.92 to 3.00 Å, change by between −0.01 and +0.36 Å. Of the atoms that hold it, two I close from 5.92 to 5.23 Å.", "At a charge of −1 it or the atoms near it can rearrange, but the best such structure that was found misses being stable by 0.22 eV where it comes nearest: it has 8 I at 3.32 to 3.95 Å, where K had 8 I at 3.52 to 3.86 Å, and 2 I atoms have moved 0.7 to 0.9 Å off their sites.", "By these energies the crystal can't form from I₂ at 1000 K and 1 bar (−1.06 eV for I), so the growth that needs the least of that gas is taken, whether or not it is the best.", "At a charge of 0 the defect can capture a hole from the valence-band top, which frees 1.40 eV. The atoms then move, by 8.4 amu^½ Å in mass-weighted distance, and give 0.67 eV to phonons, so the emission peaks at 0.73 eV. Of that relaxation, 0.11 eV is the correction for the cell's size, mostly for the ions' polarisation beyond it. The motion and its forces are only those within the cell. By the forces that set off that motion, the phonons' mean energy is 9 meV, and so the Huang–Rhys factor is 72. That makes the band 0.19 eV wide at half its height in the cold, and 0.44 eV at 300 K. The two states' parabolas cross 0.20 eV up, which is the classical barrier to capture without light. Any error in HSE06's gap passes into these energies. Stiff modes rule the phonons' mean energy, so the Huang–Rhys factor is a lower bound. In our tests in GaN, this method's emission peaks were 0.15 to 0.9 eV too low.", "At a charge of −1 at least one starting structure didn't settle, or rearranged the whole cell, and is left out. At a charge of −1 the extra electrons spread widely from each of the search's usual starting structures that settled in PBEsol, whose conduction band lies too low. So four distorted starting structures were relaxed again at a k-point where that band lies 0.20 eV higher. The lowest structure that kept those electrons localised was relaxed in r²SCAN+rVV10 at the usual k-point, and kept them there too.", "By this method an electron also traps itself in the perfect crystal, by 0.26 eV, so no more than the rest of its depth binds it to the defect.", "With the Fermi level less than 0.77 eV above the valence-band top its energy is below zero, so it would form until it had pushed the Fermi level back.", "The remaining notes are on the crystal's structure and ground state.", "Only estimates put some other structures of this formula higher, so one may still be lower. They rest partly on a stored DFT result in our DFT code's r²SCAN, shifted by a fit to the scale of our DFT code's r²SCAN+rVV10, and partly on a structure that a learned potential relaxed, and DFT didn't.", "The ground state's band edges weren't searched for again with spin–orbit coupling, so its gap with that may be too wide."], "on_the_method": {"known_error": "Twenty donors' levels were 0.15 eV from measured ones on average, but the seven deeper than 0.1 eV were 0.4 off and the worst 1.4; formation energies were 0.5 eV off for Schottky and Frenkel pairs, nearly all in halides, and a like calculation of neutral oxygen vacancies was 0.8 eV off."}}, "run_times": {"this_property": ["Our DFT code, r²SCAN single point (18 atoms, 18 k-points): 20 s on 4 vCPUs (AMD EPYC).", "Our DFT code, r²SCAN single point (18 atoms, 60 k-points): 16 s on 16 vCPUs (AMD EPYC).", "Our DFT code, r²SCAN single point with band energies, 6 runs (18 atoms): from 9 s (36 k-points, bands at 4 k-points) to 25 s (18 k-points, bands at 56 k-points) on 16 vCPUs (AMD EPYC), summing to 86 s.", "Our DFT code, HSE06 single point with band energies (18 atoms, 18 k-points, bands at 4 k-points): 3.4 min on 32 vCPUs (AMD EPYC).", "Our DFT code, r²SCAN DFPT Γ-point phonons, permittivity and Born charges with their ground state (18 atoms, 24 k-points, further k-points of its own for the field's response): 3.5 min on 16 vCPUs (Intel Xeon).", "pydefect, finite-size charge corrections, 19 runs: 2 to 4 s each on 4 vCPUs, summing to 51 s.", "Its runs, timed or not, include those on the perfect crystal, and any on an element, but not those behind its hull of competing phases."]}}